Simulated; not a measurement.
{"formula": "ZnF2", "space_group": "P4_2/mnm", "property": "point defect", "of": {"defect": "interstitial Li"}, "method": {"name": "r²SCAN supercell at one k-point, searched from several starting structures in PBEsol, relaxed in VASP, given its energies by single points in our DFT code, corrected for its size, and set against HSE06's band edges", "program": "VASP 6.6.1 for the supercells' structures, with our DFT code for their energies, our DFT code for the band edges and the permittivity, and pydefect 0.10.1 for the correction", "known_error": "This sort of defect wasn't checked systematically, but donors' levels deeper than 0.1 eV were 0.4 eV from measured ones on average, and anion vacancies' 0.6 eV; formation energies were 0.5 eV off for Schottky and Frenkel pairs, nearly all in halides, and a like calculation of neutral oxygen vacancies was 0.8 eV off. All those tests but the oxygen vacancies' had VASP's energies for the supercells, and not our DFT code's. The cells weren't relaxed again in our DFT code, which would usually change the energies only slightly."}, "notes": ["Charges from +1 to −1 were calculated, in a supercell of 78 atoms whose images lie 9.9 Å apart. There, at one mean-value k-point, away from Γ, VASP relaxed eight defect structures with PBEsol, and then, with r²SCAN, the best at each charge that the defect held. A relaxation stops, often at its first step in the second functional, once it is predicted to gain under 4 meV more in the first or 8 meV in the second, and that gain is counted. One that runs out of steps may have up to 50 meV left. The size correction (after Kumagai and Oba) uses a static permittivity of 6.4 to 8.1 by axis.", "Only its likeliest places were calculated, so a lower one may have been missed. Only the nearest neighbours are listed, so longer bonds may be left out. HSE06 often makes so wide a gap too narrow, by a few tenths of an eV or, in the widest, by over 2 eV, so levels may lie further from one edge or both than is given, and one just inside the true gap may be missed. The edges' error also passes into the formation energies of charged states, and of those with a shallow or localised carrier.", "The remaining notes are on the crystal's structure and ground state.", "The gap of a halide in r²SCAN is typically 25 to 35% too narrow, by our tests."], "structure": {"cell": {"a": 4.703, "c": 3.127}, "sites": [["Zn", "2a", 0, 0, 0], ["F", "4f", 0.3032, 0.3032, 0]], "relaxed_in": "r²SCAN", "starting_structure": "a measured one from the Crystallography Open Database"}, "values": {"host_band_gap_eV": 6.15, "stable_charges": [1, 0], "transition_levels": [{"charges": "+1/0", "above_valence_band_eV": 6.04, "below_conduction_band_eV": 0.11, "kind": "shallow donor"}], "formation_energy_with_fermi_level_at_valence_band_top_eV": {"+1": -3.88, "0": 2.16}, "formation_energy_with_fermi_level_in_mid_gap_eV": -0.81, "growth_for_these_energies": {"favours_the_defect": "most", "chemical_potentials_from_elements_at_0_K_eV": {"Li": -2.46}, "in_equilibrium_with": ["elemental Zn", "solid LiF from the Materials Project"]}}, "ground_state": {"method": "r²SCAN", "program": "our DFT code", "energy_above_hull_meV_per_atom": 0, "magnetic_order": "none"}, "notes_on_the_results": {"notes": ["Aligned by the mean electrostatic potential, HSE06's valence-band top lies 1.40 eV below r²SCAN's, and its conduction-band bottom 0.54 eV above r²SCAN's, whose gap is 4.22 eV with the supercell's settings. Unless it is said below, a deep level stays put while those edges move, so its depth changes by that edge's shift.", "The formation energies and levels are from single points in our DFT code with r²SCAN, at the same k-point, on the structures that VASP relaxed: the perfect cell's and the defect's at a charge of +1. The elements' energies are our DFT code's too, as the chemical potentials are. The structures, the spins, the orbitals that decide which states count and the band masses are VASP's. So are r²SCAN's own gap and band edges above.", "The level (+1/0) is shallow: no deeper state of its electron was found by a search that began in PBEsol, and a hydrogen-like model with a calculated band mass of 0.45 free-electron masses binds it by roughly 0.11 eV.", "At a charge of +1, it has 6 F at 1.83 to 2.10 Å.", "From its element at 0 K, whatever else that would form, it costs 2.46 eV less.", "F₂ is taken as no richer than at 1000 K and 1 bar, and all else is at 0 K. With the Fermi level less than 3.88 eV above the valence-band top its energy is below zero, so it would form until it had pushed the Fermi level back."]}, "run_times": {"this_property": ["Our DFT code, r²SCAN single point, 3 runs: from 5 s (6 atoms, 128 k-points) to 35 s (78 atoms, 1 k-point) on 4 vCPUs, summing to 70 s.", "Our DFT code, HSE06 single point with band energies (6 atoms, 64 k-points, bands at 2 k-points): 11 s on 16 vCPUs (AMD EPYC).", "Our DFT code, r²SCAN single point with band energies (6 atoms, 250 k-points, bands at 4 k-points): 6 s on 4 vCPUs (AMD EPYC).", "Our DFT code, r²SCAN DFPT Γ-point phonons, permittivity and Born charges with their ground state (6 atoms, 128 k-points, further k-points of its own for the field's response): 23 s on 4 vCPUs (AMD EPYC).", "pydefect, finite-size charge corrections, 8 runs: 2 s each on 4 vCPUs (AMD EPYC), summing to 16 s.", "Its runs, timed or not, include those on the perfect crystal, and any on an element, but not those behind its hull of competing phases."]}}